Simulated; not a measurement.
{"formula": "Li2ZnSnSe4", "space_group": "Pc", "property": "the band gap in the modified Becke–Johnson potential, a semilocal stand-in for a hybrid", "method": {"name": "the mBJ potential, starting from the crystal as relaxed in r²SCAN", "program": "VASP 6.6.1", "run_in": "mBJ", "in_general": "Tran and Blaha's potential (2009) is made for gaps. It is self-consistent on the ground state's structure and magnetic order, without spin–orbit coupling. In our tests against measured gaps, it erred by 0.2 eV without bias for 29 common s–p semiconductors, where r²SCAN was 0.55 too low. mBJ averaged 0.7 too low for wide-gap insulators, 0.4 for empty d shells and 1.3 for copper(I). Open d shells can be far off. VASP gives the potential and its levels, and our own scripts find the band edges.", "caveats": ["The authors of mBJ fitted its two parameters to the measured band gaps of 23 solids, and this crystal may have been among them."]}, "values": {"band_gap_in_mBJ_in_eV": 2.47, "excess_of_the_least_direct_gap_over_the_band_gap_in_mBJ_in_eV": 0}, "structure": {"cell": {"a": 6.732, "b": 7.068, "c": 10.738, "beta": 128.78}, "sites": [["Li", "2a", 0, 0.1598, 0], ["Li", "2a", 0.2534, 0.335, 0.755], ["Zn", "2a", 0.7475, 0.3249, 0.2509], ["Sn", "2a", 0.4995, 0.1729, 0.5028], ["Se", "2a", 0.1166, 0.1822, 0.4982], ["Se", "2a", 0.382, 0.3277, 0.2515], ["Se", "2a", 0.6275, 0.1673, 0.0086], ["Se", "2a", 0.8689, 0.3455, 0.7507]], "relaxed_in": "r²SCAN", "starting_structure": "a measured one from the Crystallography Open Database"}, "notes_on_the_results": {"notes": ["Band gap in mBJ, by VASP, on the structure that r²SCAN gave: 2.47 eV, direct, at Γ.", "The potential's strength c, which follows from the cell's mean of |∇ρ|/ρ, is 1.26. Becke and Johnson's own potential has c = 1.", "Band gap in r²SCAN itself, by our DFT code in the ground state: 2.07 eV, direct, at Γ."]}, "run_times": {"this_calculation": ["VASP, mBJ ground state and band-edge search (16 atoms, 36 k-points): 6.2 min on 16 vCPUs (AMD EPYC)."]}}